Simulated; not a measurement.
{"formula": "La2SI2", "space_group": "R-3m", "property": "plasma frequency and Fermi velocity", "method": {"name": "r²SCAN+rVV10", "program": "The DFT code and BoltzTraP2 26.3.1", "known_error": "In our tests on 28 metals, its plasma frequencies missed the measured ones by 13% in the median and were mostly too high, most of all in the magnets Fe and FeSn, at 1.7 and 2.6 times the measured."}, "notes": ["BoltzTraP2 interpolated the bands from 2520 irreducible k-points. The sums over the Fermi surface are at 300 K, without spin–orbit coupling. The plasma frequency is Drude's, unscreened. All electrons are taken to have one mean free path λ, which isn't calculated. Correlations that make electrons heavier are left out."], "caution": "Some of these results are doubtful; see the notes after them.", "structure": {"cell": {"a": 4.282, "c": 32.167}, "sites": [["La", "6c", 0, 0, 0.3807], ["S", "3a", 0, 0, 0], ["I", "6c", 0, 0, 0.2194]], "relaxed_in": "r²SCAN+rVV10", "starting_structure": "a calculated one, made by putting other elements into a structure from the Materials Project or the Crystallography Open Database and relaxing it with the learned potential PET-OMat"}, "values": {"plasma_frequency_eV": 1.56, "rms_fermi_velocity_1e5_m_per_s": 3.15, "resistivity_times_mean_free_path_1e-16_ohm_m2": 72.4, "lowest_plasma_frequency_eV": 0.14, "highest_plasma_frequency_eV": 1.91, "resistivity_times_mean_free_path_along_best_axis_1e-16_ohm_m2": 48.4, "resistivity_times_mean_free_path_along_worst_axis_1e-16_ohm_m2": null}, "ground_state": {"method": "r²SCAN+rVV10", "program": "dft", "energy_above_hull_meV_per_atom": 0, "magnetic_order": "none"}, "notes_on_the_results": {"notes": ["The plasma frequency is 1.91 eV in the ab plane and 0.14 along c, with a root mean square of 1.56. On their own k-mesh, these sums have 0.32 states per eV and atom at the Fermi level.", "The resistivity times λ is 48.4 × 10⁻¹⁶ Ω m² in the ab plane and 9100 along c, with a harmonic mean of 72.4. A product of over 999 isn't given as a value, since it is only rough, and the k-mesh's noise can make it far too low.", "A plasma frequency under 0.2 eV may be mostly the k-mesh's noise."]}, "run_times": {"this_property": ["r²SCAN+rVV10 single point with band energies, 2 runs (5 atoms, 338 k-points): 7 s (bands at 66 k-points) and 9 s (bands at 130 k-points) on 4 vCPUs (AMD EPYC).", "r²SCAN+rVV10 single point with band energies, 7 runs (5 atoms, 338 k-points): from 11 s (bands at 320 k-points) to 30 s (bands at 2,520 k-points) on 16 vCPUs (Intel Xeon), summing to 1.8 min.", "BoltzTraP2, band interpolation and Boltzmann transport, 5 runs (5 atoms, 3 bands): from 2 s (66 irreducible k-points) to 31 s (2,520 irreducible k-points) on 4 vCPUs (AMD EPYC), summing to 45 s.", "Together these used 33 vCPU-minutes."]}}